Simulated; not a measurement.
{"title": "HF breaking the Si–O back bond of (*NH)(*O)₂SiF, with a second HF as the proton's relay, on α-cristobalite SiO₂(101) with 4.9 single silanols per nm²", "sort": "cleavage of a back bond", "process": "chemical etching, by neutral molecules or atoms in a vacuum, with no ions, light or solvent", "equation": "(*NH)(*O)₂SiF + HF(g) + HF(g) → (*NH)(*O)SiF₂ + *OH + HF(g)", "notation": "A star marks an atom that is bound to the rest of the solid, a dot a dangling bond, and (g) one molecule or atom in the gas.", "surface": "α-cristobalite SiO₂(101) with 4.9 single silanols per nm². NH took the place of one of the O atoms that bind the reacting atom to the solid. On the reacting Si atom, F took the place of OH.", "molecules": ["HF, hydrogen fluoride"], "series": [{"series": "A molecule breaks one of a surface atom's bonds (the etchant: HF; the surface: α-cristobalite SiO₂(101) with 4.9 single silanols per nm²; the site: 1; the bond: to *O (a back bond); the atom's end groups: F; the atom's bonds to the solid: 3; the atom's replaced neighbours: 1 NH)", "what_changes": "the proton's relay", "here": "HF"}, {"series": "A molecule breaks one of a surface atom's bonds (the etchant: HF; the proton's relay: HF; the surface: α-cristobalite SiO₂(101) with 4.9 single silanols per nm²; the site: 1; the atom's end groups: F; the atom's bonds to the solid: 3; the atom's replaced neighbours: 1 NH; the kind of bond: one to the solid)", "what_changes": "the bond", "here": "to *O (a back bond)"}, {"series": "A molecule breaks one of a surface atom's bonds (the etchant: HF; the proton's relay: HF; the surface: α-cristobalite SiO₂(101) with 4.9 single silanols per nm²; the site: 1; the atom's end groups: F; the atom's bonds to the solid: 3; the kind of bond: one to the solid)", "what_changes": "the atom's replaced neighbours, and where an atom has unlike bonds the one that breaks", "here": "1 NH, bond to *O (a back bond)"}], "method": {"slab": "The slab was cut from the bulk crystal, with two sheets of tetrahedra. Its lowest layers are held at the bulk's places, and their cut bonds are capped with H. Its top was annealed with the learned potential PET-MAD-S 1.6, and r²SCAN+rVV10 then chose among several forms. For this record DFT relaxed all but the 40 held atoms of the slab's 112 (Si₃₂NH₁₆O₆₂F), in a periodic cell of 12.86 by 12.86 Å at 99° (1.63 nm²) that is 25 Å high. The cell's sides and the held atoms' places were set beforehand, with our DFT code, another plane-wave PAW code.", "dft": "Plane-wave PAW DFT in VASP 6.6.1, with a cutoff of 500 eV, the Γ point alone, Gaussian smearing of 0.01 eV and a dipole correction. Each gas is one molecule in a box, at the same cutoff. The PAW datasets are VASP's F_GW_new, H_GW, N_GW_new, O_GW_new and Si, whose projectors are applied in real space on slabs. Structures were converged on r²SCAN+rVV10's own forces, to 0.03 eV/Å unless a doubt says otherwise, by our optimiser, in which a learned potential only chooses the next point. Each energy is then a single point from a fresh start, with its total moment held at a whole number. Where a closed shell on a slab had orbitals that polarise easily, or a narrow gap, a start with opposed moments was tried too, and a triplet if that won, if the gap was narrow or, in r²SCAN+rVV10, if one atom had filled and empty levels close together. A molecule with a small gap was tried at other total moments. Other methods began from r²SCAN+rVV10's moments, and on a slab kept an open shell's total. The lowest state is given, and that search can miss a lower one. The values in HSE06-D3(BJ), rev-vdW-DF2 and RPBE are such single points on r²SCAN+rVV10's structures, and not those methods' own minima or saddles. RPBE has no dispersion term, so can put a state that dispersion binds, as it does a large adsorbed molecule, far too high. Short launches in RPBE start each run, seed its spins, and print the charges of r²SCAN+rVV10's orbitals, which they then hold still. Their energies and forces, of which VASP can warn, aren't used. HSE06's exact exchange is on VASP's coarser grid (PRECFOCK = Fast), which by an estimate puts about 1% of such cases off by 0.02 to 0.05 eV, or over 10% of a small value.", "search": "Paths were searched with the potential PET-MAD (PET-MAD-S 1.6, learned from r²SCAN without spin), with D3(BJ) added. From 2 choices of reacting atoms it relaxed 164 poses with the bonds half made, tried to climb from 14 of them to saddles, and drove the bonds from 16 other starts, and found 26 paths, repeats included. 5 of the lowest paths were then tried in DFT. The record gives one that runs downhill from the gas if there is one, and otherwise the lowest, preferring those without side reactions. Each saddle has a negative curvature in DFT, and was followed down on both sides. A lower path, or another reaction altogether, may exist. Any barrier between the gas and the path's start wasn't searched for in DFT. Beside those counts, a second search from 31 new starts, with another learned potential, offered DFT two further paths. The lowest product was also sought by a second search, from new starts. Adsorbed forms were then sought again, by 236 relaxations on PET-MAD, this time also keeping those in which a proton passes to a base. DFT relaxed 2 of the new forms, which gave the adsorbed complex.", "clusters": "A value “on a cluster” is the slab's in HSE06-D3(BJ), plus the named method's less HSE06-D3(BJ)'s on H8F3NO2Si2, which is cut from each structure around the reacting atoms, with H on its 5 cut bonds. A gas is its own cluster. Those runs are PySCF's, all-electron and scalar-relativistic (X2C), with density fitting and no counterpoise correction. The functionals are in x2c-TZVPPall with added diffuse functions, and the VV10 and rVV10 terms are evaluated on densities that were converged without them. CCSD(T) is on restricted Hartree–Fock orbitals in x2c-TZVPPall, with a frozen core, and without the empty natural orbitals that MP2 and HSE06 hardly fill. MP2 adds those orbitals and the step to x2c-QZVPPall with diffuse functions, without extrapolating. Whatever the cluster leaves out, such as most of a molecule's binding by dispersion, stays the hybrid's. As a test of the cut, the change from r²SCAN+rVV10 to HSE06-D3(BJ) in the barrier differs by 0.01 eV between cluster and slab, or 0% of that value. In six steps of deposition, ωB97M-V's values on a cluster lay a mean 0.07 eV (6%) from its values on the whole slab in our DFT code, mostly binding more, and 0.19 eV (25%) for one adsorption.", "zero_point_terms": "They are harmonic, from the vibrations of 11 atoms at and around the reacting bonds, with all the others held. DFT's are from central differences of 0.03 Å, which soften the turning of an X–H, so that a free H₂'s or HF's reads up to about 200i cm⁻¹. "}, "known_errors": ["Where 17 saddles from the same search were set against experiments, mostly for small molecules on silicon and metals, r²SCAN+rVV10's energy from the gas was off by 0.38 eV on average (70% of their mean size), and too low in 16. Against seven measured activation energies of eliminations from silanes, halodisilanes and germanes in the gas, r²SCAN+rVV10 with zero-point terms was off by 0.18 eV on average (8%), and missed our mark on the changes between like reactions (0.28 eV off, or about 100% of their mean size). On those molecules ωB97M-V (7%) and CCSD(T) (5%) met our marks. The highest step of one atom's removal didn't predict the measured activation energies of eight whole etches of Si and SiO₂, and missed our mark. Three of those, all by halogens or their atoms, had a stage for which no path to a stable product was found, and the other five were off by 0.8 eV on average (about 80%). These checks, and any counts of repeated searches, are from calculations in our DFT code, another code. The quickest 26 of 28 steps that were searched afresh in both codes had the same sort of outcome, though in one a search found only a part of the path. Their r²SCAN+rVV10 barriers and other energies differed by a mean 0.018 eV (under 2%), and by at most 0.05 eV but for two reaction energies (0.13 and 0.28 eV), whose searches probably found different products. The other 2 weren't compared.", "In a random 44 steps with a whole barrier, a harder search from another seed moved that by a mean 0.04 eV (3%), and lowered no highest saddle by over 0.05 eV, but in two it found only a barrier 0.3 or 0.5 eV (5 or 48%) higher. Of eight with a partial or stray path, it lowered one by 1.05 eV (75% of those barriers' mean). Of 11 with no barrier, it gave a saddle in one. ", "Energies are electronic ones, extrapolated to no smearing, with no zero-point, thermal or entropy terms and no spin–orbit coupling. They hold for this slab and coverage, and the slab's size wasn't varied for this case.", "A lower adsorbed form may still lie nearby. "], "doubts": ["Some of these results are doubtful; see the notes after them."], "reacting_bonds": {"mechanism_searched": "The reacting Si atom gains F, and the O atom from which it parts gains H. The proton goes by way of a second HF, which takes it and gives up one of its own.", "site_and_mechanism": "by a relay", "bonds_to_form": ["Si81–F113", "F115–H114", "O78–H116"], "bonds_to_break": ["F113–H114", "F115–H116", "Si81–O78"]}, "outcome": "One saddle was found on the path.", "values": [{"quantity": "barrier", "definition": "The energy of the saddle less that of the adsorbed complex. The path itself starts 0.53 eV above the latter, and no barrier between those two was calculated.", "eV": {"r²SCAN+rVV10": 1.46, "CCSD(T) on a cluster": 1.8, "HSE06-D3(BJ)": 1.66, "rev-vdW-DF2": 1.42, "RPBE": 1.71, "ωB97M-V on a cluster": 1.65}, "agreement": "The slab's 3 methods with dispersion span 0.24 eV, or 16% of r²SCAN+rVV10's value.", "zero_point_term_to_add_eV": {"r²SCAN+rVV10": 0.0}}, {"quantity": "saddle's energy from the gas", "definition": "The energy of the saddle less that of the reactants apart. It's negative where the saddle lies below the gas's level.", "eV": {"r²SCAN+rVV10": 0.12, "CCSD(T) on a cluster": 0.55, "HSE06-D3(BJ)": 0.39, "rev-vdW-DF2": 0.21, "RPBE": 0.97, "ωB97M-V on a cluster": 0.37}, "agreement": "The slab's 3 methods with dispersion agree on the sign, and span 0.27 eV, or 225% of r²SCAN+rVV10's value. RPBE, without dispersion, has the same sign as r²SCAN+rVV10.", "zero_point_term_to_add_eV": {"r²SCAN+rVV10": 0.16}}, {"quantity": "reverse barrier", "definition": "The energy of the saddle less that of the path's end.", "eV": {"r²SCAN+rVV10": 0.54, "CCSD(T) on a cluster": 0.76, "HSE06-D3(BJ)": 0.63, "rev-vdW-DF2": 0.45, "RPBE": 0.69, "ωB97M-V on a cluster": 0.64}, "agreement": "The slab's 3 methods with dispersion span 0.18 eV, or 33% of r²SCAN+rVV10's value.", "zero_point_term_to_add_eV": {"r²SCAN+rVV10": -0.01}}, {"quantity": "adsorption energy", "definition": "The energy of the adsorbed complex less that of the reactants apart. It's negative where the gas binds, before it reacts. Only places near the reacting sites were searched.", "eV": {"r²SCAN+rVV10": -1.34, "CCSD(T) on a cluster": -1.25, "HSE06-D3(BJ)": -1.27, "rev-vdW-DF2": -1.21, "RPBE": -0.74, "ωB97M-V on a cluster": -1.28}, "agreement": "The slab's 3 methods with dispersion agree on the sign, and span 0.13 eV, or 10% of r²SCAN+rVV10's value. RPBE, without dispersion, has the same sign as r²SCAN+rVV10.", "zero_point_term_to_add_eV": {"r²SCAN+rVV10": 0.16}}, {"quantity": "reaction energy", "definition": "The energy of the products apart less that of the reactants apart. It's negative where the step releases energy. The surface after was relaxed from this path's end, and may not be in its lowest form.", "eV": {"r²SCAN+rVV10": 0.11, "CCSD(T) on a cluster": 0.26, "HSE06-D3(BJ)": 0.23, "rev-vdW-DF2": 0.22, "RPBE": 0.53, "ωB97M-V on a cluster": 0.21}, "agreement": "The slab's 3 methods with dispersion agree on the sign, and span 0.12 eV, or 109% of r²SCAN+rVV10's value. RPBE, without dispersion, has the same sign as r²SCAN+rVV10.", "zero_point_term_to_add_eV": {"r²SCAN+rVV10": 0.09}}, {"quantity": "reaction energy to the lowest product found", "definition": "The same equation's energy, to the lowest product of a separate search over sites and conformers, which a learned potential proposed and DFT relaxed. No path to that product was calculated. This case's series take this value. Its route or site: by a relay. In it O57 is bonded to H116 and Si53; Si81 is bonded to F112, F113, O78 and N85; F113 is bonded to Si81; H116 is bonded to O57.", "eV": {"r²SCAN+rVV10": -0.42, "HSE06-D3(BJ)": -0.28, "rev-vdW-DF2": -0.33, "RPBE": -0.05}, "agreement": "The slab's 3 methods with dispersion agree on the sign, and span 0.14 eV, or 33% of r²SCAN+rVV10's value. RPBE, without dispersion, has the same sign as r²SCAN+rVV10."}, {"quantity": "reaction energy before anything leaves", "definition": "The energy of the path's end less that of the reactants apart.", "eV": {"r²SCAN+rVV10": -0.42, "CCSD(T) on a cluster": -0.2, "HSE06-D3(BJ)": -0.24, "rev-vdW-DF2": -0.24, "RPBE": 0.28, "ωB97M-V on a cluster": -0.27}, "agreement": "The slab's 3 methods with dispersion agree on the sign, and span 0.18 eV, or 43% of r²SCAN+rVV10's value. RPBE, without dispersion, has the opposite sign to r²SCAN+rVV10.", "zero_point_term_to_add_eV": {"r²SCAN+rVV10": 0.18}}, {"quantity": "desorption energy of what leaves", "definition": "The energy of the products apart less that of the path's end. It includes the surface's relaxation afterwards, and no barrier to it was searched for. In r²SCAN+rVV10 its surface after the step lies 0.53 eV above the lowest product found, so a better way to the gas may need up to that much less.", "eV": {"r²SCAN+rVV10": 0.52, "CCSD(T) on a cluster": 0.47, "HSE06-D3(BJ)": 0.47, "rev-vdW-DF2": 0.46, "RPBE": 0.25, "ωB97M-V on a cluster": 0.49}, "agreement": "The slab's 3 methods with dispersion agree on the sign, and span 0.06 eV, or 12% of r²SCAN+rVV10's value. RPBE, without dispersion, has the same sign as r²SCAN+rVV10.", "zero_point_term_to_add_eV": {"r²SCAN+rVV10": -0.08}}], "rate_constants": {"about": "log₁₀ of rates in s⁻¹ over one saddle at one site, by harmonic transition-state theory. Each takes its method's energies, and r²SCAN+rVV10's quantum vibrations of the atoms that the zero-point terms cover, with those under 50 cm⁻¹ raised to that. The spread is that of the methods with dispersion. It isn't the whole error, since tunnelling, other paths, anharmonic motion and the other atoms' entropy are left out. None is given where a barrier is too low for the theory, or from a molecule that the method binds by under 3kT. They haven't been checked against measurements, and aren't rates of growth or etching.", "tables": [{"of": "From the adsorbed complex over the saddle. The molecule can desorb instead, so this doesn't rank gases by how readily they react.", "rates": [{"celsius": 25, "log10_per_second": {"r²SCAN+rVV10": -12.8, "CCSD(T) on a cluster": -18.5, "HSE06-D3(BJ)": -16.1, "rev-vdW-DF2": -12.1, "RPBE": -16.9, "ωB97M-V on a cluster": -15.9}, "spread_in_decades": 6.4}, {"celsius": 250, "log10_per_second": {"r²SCAN+rVV10": -2.3, "CCSD(T) on a cluster": -5.5, "HSE06-D3(BJ)": -4.2, "rev-vdW-DF2": -1.9, "RPBE": -4.6, "ωB97M-V on a cluster": -4.1}, "spread_in_decades": 3.6}, {"celsius": 600, "log10_per_second": {"r²SCAN+rVV10": 3.3, "CCSD(T) on a cluster": 1.3, "HSE06-D3(BJ)": 2.1, "rev-vdW-DF2": 3.5, "RPBE": 1.8, "ωB97M-V on a cluster": 2.2}, "spread_in_decades": 2.2}]}, {"of": "Backwards from the path's end over the saddle. The molecule can desorb instead, so this doesn't rank gases by how readily they react.", "rates": [{"celsius": 25, "log10_per_second": {"r²SCAN+rVV10": 3.2, "CCSD(T) on a cluster": -0.5, "HSE06-D3(BJ)": 1.6, "rev-vdW-DF2": 4.6, "RPBE": 0.6, "ωB97M-V on a cluster": 1.4}, "spread_in_decades": 5.1}, {"celsius": 250, "log10_per_second": {"r²SCAN+rVV10": 6.8, "CCSD(T) on a cluster": 4.7, "HSE06-D3(BJ)": 5.9, "rev-vdW-DF2": 7.6, "RPBE": 5.3, "ωB97M-V on a cluster": 5.7}, "spread_in_decades": 2.9}, {"celsius": 600, "log10_per_second": {"r²SCAN+rVV10": 8.6, "CCSD(T) on a cluster": 7.3, "HSE06-D3(BJ)": 8.1, "rev-vdW-DF2": 9.1, "RPBE": null, "ωB97M-V on a cluster": 8.0}, "spread_in_decades": 1.8}]}]}, "notes": ["Where two minima follow each other on the path, the saddle between them wasn't located. They can differ in conformation or in bonding.", "Si81–O78 parted between intermediate 1 and the path's end, along a rough scan that rose by 0.03 eV at most and stayed below the highest saddle."], "states": {"about": "All of these are r²SCAN+rVV10's, unless a key names another method. An atom's number is its place in the cell, and a bonded neighbour is any atom within about 1.3 times the sum of the covalent radii, which at a saddle can be a mere contact. Energies count from the surface before the step, with any arriving gas far away. An imaginary wavenumber is from DFT's curvature along a direction that the optimiser's model gave, so its size is roughly a lower limit. Stiff vibrations are the harmonic ones above 1300 cm⁻¹, of the atoms around the reacting bonds alone. A slab's gap and edges are those of the whole thin slab at its k-points, surface states and underside included, so they aren't the material's own. Where a molecule has no bound empty level, its LUMO is a state of its box. The dipole is the whole cell's, and is positive where its positive end is on top. Bader's charges are from VASP's smooth valence density, in basins that critic2 found, and in tests lay up to 0.23 e from those of our DFT code (about 6% of Si's, and 10% of H's). ", "in_order": [{"state": "the surface before the step", "is": "a minimum", "lengths_Å": {"Si81–O78": 1.62}, "stiff_vibrations_per_cm": [3529], "bonded_neighbours_Å": {"O78": "Si81 1.62, Si54 1.62", "Si81": "F112 1.59, O78 1.62, O57 1.62, N85 1.69"}, "bader_charges_e": {"O78": -1.63, "Si81": 3.23}, "gap_eV": {"r²SCAN+rVV10": 5.99, "HSE06-D3(BJ)": 6.91}, "band_edges_from_the_vacuum_eV": {"r²SCAN+rVV10": {"highest_filled": -7.45, "lowest_empty": -1.46}, "HSE06-D3(BJ)": {"highest_filled": -8.25, "lowest_empty": -1.34}}, "dipole_e_Å": 0.03, "angles_deg": {"Si81–O78–Si54": 139}}, {"state": "the first arriving gas", "is": "a molecule of HF", "lengths_Å": {"F113–H114": 0.92}, "stiff_vibrations_per_cm": [4055], "bonded_neighbours_Å": {"F113": "H114 0.92", "H114": "F113 0.92"}, "bader_charges_e": {"F113": -0.77, "H114": 0.77}, "homo_lumo_gap_eV": {"r²SCAN+rVV10": 9.72, "HSE06-D3(BJ)": 10.73}}, {"state": "the second arriving gas", "is": "a molecule of HF", "lengths_Å": {"F115–H116": 0.92}, "stiff_vibrations_per_cm": [4055], "bonded_neighbours_Å": {"F115": "H116 0.92", "H116": "F115 0.92"}, "bader_charges_e": {"F115": -0.77, "H116": 0.77}, "homo_lumo_gap_eV": {"r²SCAN+rVV10": 9.72, "HSE06-D3(BJ)": 10.73}}, {"state": "the adsorbed complex", "is": "a minimum off the path, the lowest that was found with the gas whole, which may lie at another site", "energy_eV": -1.34, "lengths_Å": {"F115–H114": 3.74, "F113–H114": 0.98, "F115–H116": 0.96, "H114–O97": 1.5, "H116–O98": 1.64}, "stiff_vibrations_per_cm": [2858, 3303, 3533], "bonded_neighbours_Å": {"O97": "H101 0.98, Si73 1.64", "O98": "H102 0.96, Si74 1.65", "F113": "H114 0.98", "H114": "F113 0.98", "F115": "H116 0.96", "H116": "F115 0.96"}, "bader_charges_e": {"O97": -1.48, "O98": -1.47, "F113": -0.81, "H114": 0.77, "F115": -0.79, "H116": 0.77, "sum over the atoms from the gas": -0.06}, "gap_eV": {"r²SCAN+rVV10": 5.92, "HSE06-D3(BJ)": 6.82}, "dipole_e_Å": -0.11}, {"state": "the path's start", "is": "a minimum", "energy_eV": -0.81, "lengths_Å": {"Si81–F113": 3.6, "F115–H114": 1.7, "O78–H116": 1.56, "F113–H114": 0.94, "F115–H116": 0.97, "Si81–O78": 1.65}}, {"state": "the saddle", "is": "a saddle", "energy_eV": 0.12, "lengths_Å": {"Si81–F113": 1.94, "F115–H114": 1.1, "O78–H116": 1.0, "F113–H114": 1.18, "F115–H116": 1.61, "Si81–O78": 1.78}, "angles_deg": {"H114–F113–Si81": 115, "O78–Si81–F113": 82, "F113–H114–F115": 159, "H116–F115–H114": 75, "F115–H116–O78": 160, "Si81–O78–H116": 109}, "stiff_vibrations_per_cm": [1538, 1722, 3136, 3518], "bonded_neighbours_Å": {"O78": "H116 1.00, Si54 1.74, Si81 1.78", "Si81": "F112 1.62, F113 1.94, O57 1.65, O78 1.78, N85 1.69", "F113": "H114 1.18, Si81 1.94", "H114": "F115 1.10, F113 1.18", "F115": "H114 1.10", "H116": "O78 1.00"}, "bader_charges_e": {"O78": -1.6, "Si81": 3.23, "F113": -0.81, "H114": 0.75, "F115": -0.79, "H116": 0.75}, "gap_eV": {"r²SCAN+rVV10": 6.08, "HSE06-D3(BJ)": 7.07}, "dipole_e_Å": -0.25}, {"state": "intermediate 1", "is": "a minimum", "energy_eV": -0.04, "lengths_Å": {"Si81–F113": 1.78, "F115–H114": 0.98, "O78–H116": 0.97, "F113–H114": 1.42, "F115–H116": 3.11, "Si81–O78": 1.84}}, {"state": "the path's end", "is": "a minimum", "energy_eV": -0.42, "lengths_Å": {"Si81–F113": 1.61, "F115–H114": 0.95, "O78–H116": 0.97, "F113–H114": 1.55, "F115–H116": 3.86, "Si81–O78": 2.78}, "stiff_vibrations_per_cm": [3474, 3495, 3740], "bonded_neighbours_Å": {"O78": "H116 0.97, Si54 1.62", "Si81": "F112 1.59, F113 1.61, O57 1.61, N85 1.69", "F113": "Si81 1.61", "H114": "F115 0.95", "F115": "H114 0.95", "H116": "O78 0.97"}, "bader_charges_e": {"O78": -1.5, "Si81": 3.23, "F113": -0.85, "H114": 0.81, "F115": -0.81, "H116": 0.69}, "gap_eV": {"r²SCAN+rVV10": 6.21, "HSE06-D3(BJ)": 7.18}, "dipole_e_Å": -0.13}, {"state": "the surface after the step", "is": "a minimum", "lengths_Å": {"Si81–F113": 1.59, "O78–H116": 0.97, "Si81–O78": 2.88}, "stiff_vibrations_per_cm": [3465, 3586], "bonded_neighbours_Å": {"O78": "H116 0.97, Si54 1.61", "Si81": "F112 1.58, F113 1.59, O57 1.61, N85 1.70", "F113": "Si81 1.59", "H116": "O78 0.97"}, "bader_charges_e": {"O78": -1.52, "Si81": 3.23, "F113": -0.85, "H116": 0.69}, "gap_eV": {"r²SCAN+rVV10": 6.47, "HSE06-D3(BJ)": 7.45}, "band_edges_from_the_vacuum_eV": {"r²SCAN+rVV10": {"highest_filled": -8.13, "lowest_empty": -1.66}, "HSE06-D3(BJ)": {"highest_filled": -8.96, "lowest_empty": -1.52}}, "dipole_e_Å": -0.16}, {"state": "the leaving gas", "is": "a molecule of HF", "lengths_Å": {"F115–H114": 0.92}, "stiff_vibrations_per_cm": [4050], "bonded_neighbours_Å": {"H114": "F115 0.92", "F115": "H114 0.92"}, "bader_charges_e": {"H114": 0.76, "F115": -0.76}, "homo_lumo_gap_eV": {"r²SCAN+rVV10": 9.72, "HSE06-D3(BJ)": 10.72}}]}, "structures": {"about": "Positions in Å of the reacting groups and the atoms that hold them, with the vacuum along +z. The minima and saddles are r²SCAN+rVV10's. The slab is periodic in its plane, so two bonded atoms may be printed a cell apart.", "the path's start": "Si54 4.58 0.37 11.31; O57 7.33 -1.55 11.56; O78 5.76 0.33 12.47; Si81 7.18 -0.46 12.73; N85 8.45 0.61 12.94; F112 6.94 -1.23 14.10; F113 7.85 1.57 15.63; H114 6.93 1.53 15.45; F115 5.38 1.22 14.81; H116 5.46 0.88 13.90", "the saddle": "Si54 4.56 0.32 11.31; O57 7.44 -1.33 11.59; O78 5.72 0.20 12.59; Si81 7.30 -0.51 13.02; N85 8.58 0.59 12.99; F112 7.07 -1.82 13.94; F113 6.91 0.35 14.72; H114 5.78 0.34 15.04; F115 4.69 0.36 14.95; H116 5.24 0.45 13.43", "the path's end": "Si54 4.71 0.51 11.35; O57 7.60 -1.65 12.02; O78 5.93 0.84 12.37; Si81 7.92 -0.84 13.37; N85 8.64 0.66 13.10; F112 8.78 -1.65 14.42; F113 6.57 -0.79 14.26; H114 5.38 0.01 14.85; F115 4.56 0.25 15.26; H116 6.50 1.60 12.21"}, "notes_on_the_results": {"doubts": ["The path's start lies 0.53 eV above the adsorbed complex. No path up to it was converged, so a higher saddle may lie there."]}, "run_times": ["relaxations with the learned potential PET-MAD and D3(BJ) (112 atoms): 58 s on 8 vCPUs (Intel Xeon).", "search for the lowest product with the learned potential PET-MAD and D3(BJ), 2 runs (114 to 116 atoms): 576 to 836 s each on 16 vCPUs (AMD EPYC).", "search for the step's paths with the learned potential PET-MAD and D3(BJ) (116 atoms): 3,603 s on 16 vCPUs (AMD EPYC).", "starts for a second search with the learned potential PET-MAD and D3(BJ) (116 atoms): 404 s on 8 vCPUs (AMD EPYC).", "searches for saddles and their ends with a learned potential, and not DFT (116 atoms): 80 s on one shared H100.", "single points on a second search's paths with the learned potential PET-MAD and D3(BJ) (116 atoms): 251 s on 4 vCPUs (AMD EPYC).", "first guesses at the step's saddles with the learned potential PET-MAD and D3(BJ) (114 atoms): 561 s on 16 vCPUs (AMD EPYC).", "relaxations with a learned potential, and not DFT (114 atoms): 61 s on one shared H100.", "checks of the proposed structures with the learned potential PET-MAD and D3(BJ) (114 atoms): 24 s on 8 vCPUs (Intel Xeon).", "search for adsorbed complexes with the learned potential PET-MAD and D3(BJ), 2 runs (116 atoms): 799 to 894 s each on 16 vCPUs (AMD EPYC).", "single points of a molecule or a capped cluster in HSE06-D3(BJ), ωB97M-V, r²SCAN+rVV10, in a triple-zeta basis, in PySCF, 7 runs (2 to 16 atoms): 5 to 123 s each on 8 vCPUs (AMD EPYC, Intel Xeon).", "CCSD(T) of a molecule or a capped cluster in a triple-zeta basis, with MP2 in a quadruple-zeta one, in PySCF, 3 runs (2 to 12 atoms): 6 to 96 s each on 8 vCPUs (AMD EPYC, Intel Xeon).", "CCSD(T) of a molecule or a capped cluster in a triple-zeta basis, with MP2 in a quadruple-zeta one, in PySCF, 4 runs (14 to 16 atoms): 228 to 442 s each on 16 vCPUs (AMD EPYC, Intel Xeon)."]}